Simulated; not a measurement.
{"formula": "LaZr3F15", "space_group": "R3m", "property": "elastic stiffness", "method": {"name": "r²SCAN, from the stresses under small strains with the atoms relaxed, at 0 K", "program": "dft", "known_error": "In our tests of r²SCAN on semiconductors and insulators without moments, the bulk modulus was typically 6% from the measured one (167 crystals), and the shear modulus 4%, mostly too high (57)."}, "notes": ["The remaining notes are on the crystal's structure and ground state.", "The gap of a halide in r²SCAN is typically 25 to 35% too narrow, by our tests."], "caution": "Some of these results are doubtful; see the notes after them.", "values": {"bulk_modulus_GPa": null, "shear_modulus_GPa": null, "young_modulus_GPa": null, "poisson_ratio": null, "elastically_stable": null, "elastic_constants_GPa": null, "density_g_per_cm3": 4.2}, "structure": {"cell": {"a": 12.407, "c": 6.213}, "sites": [["La", "3a", 0, 0, 0.0217], ["Zr", "9b", 0.1442, 0.8558, 0.5161], ["F", "9b", 0.0741, 0.9259, 0.3107], ["F", "9b", 0.0801, 0.9199, 0.755], ["F", "9b", 0.2189, 0.7811, 0.7028], ["F", "18c", 0.0802, 0.3746, 0.2954]], "relaxed_in": "r²SCAN", "starting_structure": "a calculated one from the Open Quantum Materials Database"}, "ground_state": {"method": "r²SCAN", "program": "dft", "energy_above_hull_meV_per_atom": 23, "magnetic_order": "none"}, "notes_on_the_results": {"notes": ["A strain of about 1% moves atoms by up to 0.26 Å, too far for the stresses to be taken as linear in it, so there are no reliable elastic constants. The crystal is very soft along that motion, or unstable. Atoms of the site F2, counting that element's sites in the structure's order, move furthest, one of them roughly along [122], under the strain ε₃ = −1%, ε₄ = +1.5% (x along a and y in the plane of a and b).", "A linear fit to the stresses all the same gives, in GPa, C₁₁ = 133, C₁₂ = 40.8, C₁₃ = 59.7, C₃₃ = 84.7, C₄₄ = 36.0, C₁₄ = −16.2 (atoms relaxed under strains of about 1%, x along a and y in the plane of a and b). Hill's mean of those gives a bulk modulus of 73.6 GPa and a shear modulus of 32.3 GPa. These numbers may be far off, and don't count as results."]}, "run_times": {"this_property": ["r²SCAN relaxation in a fixed cell for the elastic constants, 4 runs (19 atoms, 80 k-points): from 24 s (6 steps) to 30 s (7 steps) on 16 vCPUs (AMD EPYC), summing to 1.8 min."]}}